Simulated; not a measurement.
{"formula": "Y2Ti2O7", "space_group": "C2/m", "property": "electronic permittivity and Born charges", "method": {"name": "HSE06 perturbation theory, with the ions held, on the structure from r²SCAN", "program": "dft", "known_error": "In our tests of HSE06 on 19 crystals without moments, the electronic permittivity was typically 2% from the measured one, and at worst 35% too low."}, "notes": ["The indices and the reflectance, at normal incidence, hold well below the gap and above the vibrations, and the polarisability is by Clausius and Mossotti's relation. A single permittivity is a mean over directions, and the single index and the reflectance follow from the mean electronic permittivity. The principal indices are listed lowest first, and the birefringence is their spread.", "Tensors have x along a and y in the plane of a and b, and a Born tensor is that of the atom at its site's listed position, with a row for each direction of the field. An element's sites are numbered in the structure's order.", "The structure's stability wasn't tested in HSE06.", "The remaining notes are on the crystal's structure and ground state.", "In a wide-gap oxide of Ti, V, Nb, Ta, Mo or W, the gap in r²SCAN is typically 0 to 15% below the measured edge of absorption, by our tests."], "caution": "The crystal's structure or ground state is in some doubt; see the notes after the results.", "values": {"electronic_permittivity": 3.61, "refractive_index": 1.9, "principal_refractive_indices": [1.879, 1.879, 1.942], "birefringence": 0.063, "reflectance_below_the_gap": 0.096, "electronic_polarisability_Å3_per_formula_unit": 18.0, "electronic_permittivity_tensor": [[3.76, 0, -0.04], [0, 3.53, 0], [-0.04, 0, 3.54]], "born_charges_e": [{"site": "Y", "mean": 3.96, "tensor": [[3.9, 0, 0.07], [0, 4.08, 0], [0.03, 0, 3.89]]}, {"site": "Ti", "mean": 4.57, "tensor": [[5.37, 0, -0.27], [0, 4.05, 0], [-0.22, 0, 4.29]]}, {"site": "O1", "mean": -2.62, "tensor": [[-5.67, 0, 1.33], [0, -0.89, 0], [1.47, 0, -1.31]]}, {"site": "O2", "mean": -2.46, "tensor": [[-2.26, 0, -1.03], [0, -1.81, 0], [-0.74, 0, -3.3]]}, {"site": "O3", "mean": -2.38, "tensor": [[-2.09, 0.05, 0.28], [0.25, -2.93, 1.43], [0.1, 1.47, -2.12]]}]}, "measured": ["Measured on Y2Ti2O7 (Fd-3m): refractive index 2.34 (quoted bulk value)."], "structure": {"cell": {"a": 6.768, "b": 9.361, "c": 5.218, "beta": 101.17}, "sites": [["Y", "4g", 0, 0.3098, 0], ["Ti", "4i", 0.2449, 0, 0.4027], ["O", "2c", 0, 0, 0.5], ["O", "4i", 0.4219, 0, 0.7226], ["O", "8j", 0.2337, 0.1626, 0.2082]], "relaxed_in": "r²SCAN", "starting_structure": "a calculated one from the Alexandria database"}, "ground_state": {"method": "r²SCAN", "program": "dft", "energy_above_hull_meV_per_atom": 43, "magnetic_order": "none"}, "notes_on_the_results": {"notes": ["The remaining notes are on the crystal's structure and ground state.", "The crystal lies 43 meV per atom above another structure of this formula, one built by analogy with a form of Nd₂Ti₂O₇, in space group P2_1.", "Another structure of this formula, a measured one (COD 4030878) in space group Fd-3m, lies 34 meV per atom below the crystal."]}, "run_times": {"this_property": ["HSE06 single point (11 atoms, 16 k-points): 11 s on 16 vCPUs (AMD EPYC).", "HSE06 DFPT permittivity and Born charges with their ground state (11 atoms, 16 k-points): 2.5 min on 16 vCPUs (AMD EPYC).", "Together these used 42 vCPU-minutes."]}}